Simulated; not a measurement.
{"series": "XPS lines: the dangling bonds of one stack, in a stack of SiO₂ on Si(110) (model 2)", "what_changes": "its site. The atom with the hole differs too, as each member says", "about": "These values are gathered from the members' own records, and the series may have further members that aren't given here. A pair of members is compared in the methods that have both. The methods disagree on it if two put it in opposite orders, each by more than any stated margin, and it's otherwise too close to tell if one is within that margin. Signs are counted likewise. A percentage is null where the mean size is within the margin. Agreement between methods doesn't show that they're right.", "quantities": [{"quantity": "the change that the defect makes in an atom's O 1s binding energy, in eV, with the defect in charge −1", "methods_and_checks": ["XPS binding energies by ΔSCF in VASP 6.6.1, with plane waves to 420 eV and PAW potentials, in the screened hybrid HSE06, the meta-GGA r²SCAN and the GGA PBEsol, each self-consistent. A binding energy is the total energy with one core electron taken from one atom, less the ground state's, with the atoms held. The valence electrons relax about the hole. The hole is spherical and has no spin, and the other core electrons are frozen, so there are no multiplets, spin–orbit splittings, satellites or widths. The structures were relaxed beforehand in our DFT code's HSE06. The runs have the one k-point (¼, ¼, ¼). The electron leaves the cell, and the hole's periodic images are removed by this study's own solution of Komsa and Pasquarello's model, with the layers' calculated optical permittivities. That leaves a lone hole at its nearest interface, with the thick layer on each side going on for ever, and with any layer of under 8.5 Å between them as it is. No layer has free carriers. The defect has the lowest form that a search found near its site, from starts that were built by rule or proposed by learned potentials. It's named as it was built, and its bonds show what it became. Only a few of the added and near atoms have a hole. Most near ones were picked for a bond to an added atom or for the largest change of their potential in our DFT code, so they aren't typical. Each charge has the spin that a search for lower electronic states found in our DFT code, and keeps it with the hole. Of the charges that stayed at the defect, those given are up to three that HSE06 has lowest as the Fermi level crosses the gap of Si, with the one at its top, and the neutral one of a bare O vacancy. None under −4 was tried, and those over +4 only for some impurities and added protons. The defect's own images are removed by that model too, with static permittivities, and its cell is lined up with the clean stack at the far atoms. Each binding energy is calculated as a difference from the same line in a gas, and put on an absolute scale by the measured O 1s at 539.9 eV in H₂O (as given in Huang, J. Chem. Theory Comput., 20, 7990, 2024). A shift uses no measured value. The valence edge of Si is its bulk's, at the layer's middle in the clean stack, in each functional's own bands, and a crystal's includes spin–orbit coupling. Its distance from this cell's last filled level is our DFT code's, with r²SCAN's for PBEsol. A measurement from the Fermi level is higher by that level's height over the edge. Against measurements, this study's HSE06 values (r²SCAN's at metals) were off on average by 0.32 eV (28.4%) in 55 shifts of atoms at interfaces or defects (with the right sign in 50 of the 51 of 0.3 eV or more), 0.33 eV (12.1%) in 16 shifts between layers (with the right sign in 16 of the 16 of 0.3 eV or more) and 0.42 eV (42% of a typical shift of 1 eV) in 38 lines counted from another element's or from a metal's Fermi level. Our marks are 25% with nine right signs in ten for each of the first two groups, and 0.5 eV for the third. By those, the first misses. Without GeO₂'s values, whose miss led us to change Ge's PAW file, the first group was 0.29 eV (26.6%) off, and the first misses. 49 more measured values have no calculated one. A measured peak's assignment to a bonding is itself often inferred, and some were measured on another shell, as Ga's and Ge's 3d. Of the shifts in the first two groups, O's 12 were 0.50 eV (32.1%) off. As a test of the frozen core, HSE06's shifts between gas molecules were set against all-electron ΔSCF in PySCF: O 1s was, on average over 15 shifts, 0.02 eV (1%) off. Each value is one atom's, in one small model, and atoms of one bonding differ by a few tenths of an eV in a glass. The core is frozen but for the hole."], "members": [{"member": "a dangling bond on O, backed by one Si (built at H126), 3.6 Å into the amorphous SiO₂ from interface 2: O125, 0.0 Å from the defect's centre, with bonds to one Si", "HSE06": -5.15, "r²SCAN": -5.09, "PBEsol": -4.83}, {"member": "a dangling bond on Si, backed by three Si (a centre of the Pb family) (built at H121), 0.9 Å into the Si from interface 1: O164, 3.5 Å from the defect's centre, with bonds to two Si", "HSE06": -0.56, "r²SCAN": -0.53, "PBEsol": -0.46}, {"member": "a dangling bond on Si, backed by three Si (a centre of the Pb family) (built at H122), 1.8 Å into the Si from interface 2: O173, 3.3 Å from the defect's centre, with bonds to two Si", "HSE06": -0.61, "r²SCAN": -0.59, "PBEsol": -0.53}], "agreement": {"margin": 0.1, "all methods": {"on_each_member's_sign": {"agree": 3, "disagree": 0}, "on_each_pair's_order": {"agree": 2, "disagree": 0, "too_close_to_tell": 1}}, "r²SCAN against HSE06": {"on_each_member's_sign": {"agree": 3, "disagree": 0}, "on_each_pair's_order": {"agree": 2, "disagree": 0, "too_close_to_tell": 1}, "mean_difference": 0.0367, "mean_absolute_difference_as_percent_of_the_mean_size": 1.7, "mean_absolute_difference_in_changes_between_members_as_percent_of_their_mean_size": 0.9}, "PBEsol against HSE06": {"on_each_member's_sign": {"agree": 3, "disagree": 0}, "on_each_pair's_order": {"agree": 2, "disagree": 0, "too_close_to_tell": 1}, "mean_difference": 0.167, "mean_absolute_difference_as_percent_of_the_mean_size": 7.9, "mean_absolute_difference_in_changes_between_members_as_percent_of_their_mean_size": 5.2}}}, {"quantity": "the change that the defect makes in an atom's Si 2p binding energy, in eV, with the defect in charge −1", "methods_and_checks": ["XPS binding energies by ΔSCF in VASP 6.6.1, with plane waves to 420 eV and PAW potentials, in the screened hybrid HSE06, the meta-GGA r²SCAN and the GGA PBEsol, each self-consistent. A binding energy is the total energy with one core electron taken from one atom, less the ground state's, with the atoms held. The valence electrons relax about the hole. The hole is spherical and has no spin, and the other core electrons are frozen, so there are no multiplets, spin–orbit splittings, satellites or widths. The structures were relaxed beforehand in our DFT code's HSE06. The runs have the one k-point (¼, ¼, ¼). The electron leaves the cell, and the hole's periodic images are removed by this study's own solution of Komsa and Pasquarello's model, with the layers' calculated optical permittivities. That leaves a lone hole at its nearest interface, with the thick layer on each side going on for ever, and with any layer of under 8.5 Å between them as it is. No layer has free carriers. The defect has the lowest form that a search found near its site, from starts that were built by rule or proposed by learned potentials. It's named as it was built, and its bonds show what it became. Only a few of the added and near atoms have a hole. Most near ones were picked for a bond to an added atom or for the largest change of their potential in our DFT code, so they aren't typical. Each charge has the spin that a search for lower electronic states found in our DFT code, and keeps it with the hole. Of the charges that stayed at the defect, those given are up to three that HSE06 has lowest as the Fermi level crosses the gap of Si, with the one at its top, and the neutral one of a bare O vacancy. None under −4 was tried, and those over +4 only for some impurities and added protons. The defect's own images are removed by that model too, with static permittivities, and its cell is lined up with the clean stack at the far atoms. Each binding energy is calculated as a difference from the same line in a gas, and put on an absolute scale by the measured Si 2p at 107.3 eV in SiH₄ (as given in Ozaki, arXiv:1607.05544, 2016). A shift uses no measured value. The valence edge of Si is its bulk's, at the layer's middle in the clean stack, in each functional's own bands, and a crystal's includes spin–orbit coupling. Its distance from this cell's last filled level is our DFT code's, with r²SCAN's for PBEsol. A measurement from the Fermi level is higher by that level's height over the edge. Against measurements, this study's HSE06 values (r²SCAN's at metals) were off on average by 0.32 eV (28.4%) in 55 shifts of atoms at interfaces or defects (with the right sign in 50 of the 51 of 0.3 eV or more), 0.33 eV (12.1%) in 16 shifts between layers (with the right sign in 16 of the 16 of 0.3 eV or more) and 0.42 eV (42% of a typical shift of 1 eV) in 38 lines counted from another element's or from a metal's Fermi level. Our marks are 25% with nine right signs in ten for each of the first two groups, and 0.5 eV for the third. By those, the first misses. Without GeO₂'s values, whose miss led us to change Ge's PAW file, the first group was 0.29 eV (26.6%) off, and the first misses. 49 more measured values have no calculated one. A measured peak's assignment to a bonding is itself often inferred, and some were measured on another shell, as Ga's and Ge's 3d. Of the shifts in the first two groups, Si's 36 were 0.20 eV (10.8%) off. As a test of the frozen core, HSE06's shifts between gas molecules were set against all-electron ΔSCF in PySCF: Si 2p was, on average over 5 shifts, 0.26 eV (12%) too large. Each value is one atom's, in one small model, and atoms of one bonding differ by a few tenths of an eV in a glass. The core is frozen but for the hole."], "members": [{"member": "a dangling bond on O, backed by one Si (built at H126), 3.6 Å into the amorphous SiO₂ from interface 2: Si10, 1.5 Å from the defect's centre, with bonds to four O", "HSE06": -2.48, "r²SCAN": -2.45, "PBEsol": -2.33}, {"member": "a dangling bond on Si, backed by three Si (a centre of the Pb family) (built at H121), 0.9 Å into the Si from interface 1: Si115, 0.0 Å from the defect's centre, with bonds to three Si", "HSE06": -1.56, "r²SCAN": -1.54, "PBEsol": -1.3}, {"member": "a dangling bond on Si, backed by three Si (a centre of the Pb family) (built at H122), 1.8 Å into the Si from interface 2: Si9, 0.0 Å from the defect's centre, with bonds to three Si", "HSE06": -1.47, "r²SCAN": -1.47, "PBEsol": -1.24}], "agreement": {"margin": 0.1, "all methods": {"on_each_member's_sign": {"agree": 3, "disagree": 0}, "on_each_pair's_order": {"agree": 2, "disagree": 0, "too_close_to_tell": 1}}, "r²SCAN against HSE06": {"on_each_member's_sign": {"agree": 3, "disagree": 0}, "on_each_pair's_order": {"agree": 2, "disagree": 0, "too_close_to_tell": 1}, "mean_difference": 0.0167, "mean_absolute_difference_as_percent_of_the_mean_size": 0.9, "mean_absolute_difference_in_changes_between_members_as_percent_of_their_mean_size": 3.0}, "PBEsol against HSE06": {"on_each_member's_sign": {"agree": 3, "disagree": 0}, "on_each_pair's_order": {"agree": 2, "disagree": 0, "too_close_to_tell": 1}, "mean_difference": 0.213, "mean_absolute_difference_as_percent_of_the_mean_size": 11.6, "mean_absolute_difference_in_changes_between_members_as_percent_of_their_mean_size": 10.9}}}, {"quantity": "the change that the defect makes in an atom's O 1s binding energy, in eV, with the defect in charge +1", "methods_and_checks": ["XPS binding energies by ΔSCF in VASP 6.6.1, with plane waves to 420 eV and PAW potentials, in the screened hybrid HSE06, the meta-GGA r²SCAN and the GGA PBEsol, each self-consistent. A binding energy is the total energy with one core electron taken from one atom, less the ground state's, with the atoms held. The valence electrons relax about the hole. The hole is spherical and has no spin, and the other core electrons are frozen, so there are no multiplets, spin–orbit splittings, satellites or widths. The structures were relaxed beforehand in our DFT code's HSE06. The runs have the one k-point (¼, ¼, ¼). The electron leaves the cell, and the hole's periodic images are removed by this study's own solution of Komsa and Pasquarello's model, with the layers' calculated optical permittivities. That leaves a lone hole at its nearest interface, with the thick layer on each side going on for ever, and with any layer of under 8.5 Å between them as it is. No layer has free carriers. The defect has the lowest form that a search found near its site, from starts that were built by rule or proposed by learned potentials. It's named as it was built, and its bonds show what it became. Only a few of the added and near atoms have a hole. Most near ones were picked for a bond to an added atom or for the largest change of their potential in our DFT code, so they aren't typical. Each charge has the spin that a search for lower electronic states found in our DFT code, and keeps it with the hole. Of the charges that stayed at the defect, those given are up to three that HSE06 has lowest as the Fermi level crosses the gap of Si, with the one at its top, and the neutral one of a bare O vacancy. None under −4 was tried, and those over +4 only for some impurities and added protons. The defect's own images are removed by that model too, with static permittivities, and its cell is lined up with the clean stack at the far atoms. Each binding energy is calculated as a difference from the same line in a gas, and put on an absolute scale by the measured O 1s at 539.9 eV in H₂O (as given in Huang, J. Chem. Theory Comput., 20, 7990, 2024). A shift uses no measured value. The valence edge of Si is its bulk's, at the layer's middle in the clean stack, in each functional's own bands, and a crystal's includes spin–orbit coupling. Its distance from this cell's last filled level is our DFT code's, with r²SCAN's for PBEsol. A measurement from the Fermi level is higher by that level's height over the edge. Against measurements, this study's HSE06 values (r²SCAN's at metals) were off on average by 0.32 eV (28.4%) in 55 shifts of atoms at interfaces or defects (with the right sign in 50 of the 51 of 0.3 eV or more), 0.33 eV (12.1%) in 16 shifts between layers (with the right sign in 16 of the 16 of 0.3 eV or more) and 0.42 eV (42% of a typical shift of 1 eV) in 38 lines counted from another element's or from a metal's Fermi level. Our marks are 25% with nine right signs in ten for each of the first two groups, and 0.5 eV for the third. By those, the first misses. Without GeO₂'s values, whose miss led us to change Ge's PAW file, the first group was 0.29 eV (26.6%) off, and the first misses. 49 more measured values have no calculated one. A measured peak's assignment to a bonding is itself often inferred, and some were measured on another shell, as Ga's and Ge's 3d. Of the shifts in the first two groups, O's 12 were 0.50 eV (32.1%) off. As a test of the frozen core, HSE06's shifts between gas molecules were set against all-electron ΔSCF in PySCF: O 1s was, on average over 15 shifts, 0.02 eV (1%) off. Each value is one atom's, in one small model, and atoms of one bonding differ by a few tenths of an eV in a glass. The core is frozen but for the hole."], "members": [{"member": "a dangling bond on Si, backed by three O (built at H124), 3.2 Å into the amorphous SiO₂ from interface 1: O193, 1.8 Å from the defect's centre, with bonds to three Si", "HSE06": 2.44, "r²SCAN": 2.3}, {"member": "a dangling bond on Si, backed by three Si (a centre of the Pb family) (built at H121), 1.5 Å into the Si from interface 1: O164, 3.5 Å from the defect's centre, with bonds to two Si", "HSE06": 0.45, "r²SCAN": 0.32}, {"member": "a dangling bond on Si, backed by three Si (a centre of the Pb family) (built at H122), 2.6 Å into the Si from interface 2: O173, 3.5 Å from the defect's centre, with bonds to two Si", "HSE06": 0.47, "r²SCAN": 0.4, "PBEsol": 0.35}], "agreement": {"margin": 0.1, "all methods": {"on_each_member's_sign": {"agree": 3, "disagree": 0}, "on_each_pair's_order": {"agree": 2, "disagree": 0, "too_close_to_tell": 1}}, "r²SCAN against HSE06": {"on_each_member's_sign": {"agree": 3, "disagree": 0}, "on_each_pair's_order": {"agree": 2, "disagree": 0, "too_close_to_tell": 1}, "mean_difference": -0.113, "mean_absolute_difference_as_percent_of_the_mean_size": 10.1, "mean_absolute_difference_in_changes_between_members_as_percent_of_their_mean_size": 3.5}}}, {"quantity": "the change that the defect makes in an atom's O 1s binding energy, in eV, with the defect in charge 0", "methods_and_checks": ["XPS binding energies by ΔSCF in VASP 6.6.1, with plane waves to 420 eV and PAW potentials, in the screened hybrid HSE06, the meta-GGA r²SCAN and the GGA PBEsol, each self-consistent. A binding energy is the total energy with one core electron taken from one atom, less the ground state's, with the atoms held. The valence electrons relax about the hole. The hole is spherical and has no spin, and the other core electrons are frozen, so there are no multiplets, spin–orbit splittings, satellites or widths. The structures were relaxed beforehand in our DFT code's HSE06. The runs have the one k-point (¼, ¼, ¼). The electron leaves the cell, and the hole's periodic images are removed by this study's own solution of Komsa and Pasquarello's model, with the layers' calculated optical permittivities. That leaves a lone hole at its nearest interface, with the thick layer on each side going on for ever, and with any layer of under 8.5 Å between them as it is. No layer has free carriers. The defect has the lowest form that a search found near its site, from starts that were built by rule or proposed by learned potentials. It's named as it was built, and its bonds show what it became. Only a few of the added and near atoms have a hole. Most near ones were picked for a bond to an added atom or for the largest change of their potential in our DFT code, so they aren't typical. Each charge has the spin that a search for lower electronic states found in our DFT code, and keeps it with the hole. Of the charges that stayed at the defect, those given are up to three that HSE06 has lowest as the Fermi level crosses the gap of Si, with the one at its top, and the neutral one of a bare O vacancy. None under −4 was tried, and those over +4 only for some impurities and added protons. The defect's own images are removed by that model too, with static permittivities, and its cell is lined up with the clean stack at the far atoms. Each binding energy is calculated as a difference from the same line in a gas, and put on an absolute scale by the measured O 1s at 539.9 eV in H₂O (as given in Huang, J. Chem. Theory Comput., 20, 7990, 2024). A shift uses no measured value. The valence edge of Si is its bulk's, at the layer's middle in the clean stack, in each functional's own bands, and a crystal's includes spin–orbit coupling. Its distance from this cell's last filled level is our DFT code's, with r²SCAN's for PBEsol. A measurement from the Fermi level is higher by that level's height over the edge. Against measurements, this study's HSE06 values (r²SCAN's at metals) were off on average by 0.32 eV (28.4%) in 55 shifts of atoms at interfaces or defects (with the right sign in 50 of the 51 of 0.3 eV or more), 0.33 eV (12.1%) in 16 shifts between layers (with the right sign in 16 of the 16 of 0.3 eV or more) and 0.42 eV (42% of a typical shift of 1 eV) in 38 lines counted from another element's or from a metal's Fermi level. Our marks are 25% with nine right signs in ten for each of the first two groups, and 0.5 eV for the third. By those, the first misses. Without GeO₂'s values, whose miss led us to change Ge's PAW file, the first group was 0.29 eV (26.6%) off, and the first misses. 49 more measured values have no calculated one. A measured peak's assignment to a bonding is itself often inferred, and some were measured on another shell, as Ga's and Ge's 3d. Of the shifts in the first two groups, O's 12 were 0.50 eV (32.1%) off. As a test of the frozen core, HSE06's shifts between gas molecules were set against all-electron ΔSCF in PySCF: O 1s was, on average over 15 shifts, 0.02 eV (1%) off. Each value is one atom's, in one small model, and atoms of one bonding differ by a few tenths of an eV in a glass. The core is frozen but for the hole."], "members": [{"member": "a dangling bond on Si, backed by three O (built at H124), 3.5 Å into the amorphous SiO₂ from interface 1: O193, 3.6 Å from the defect's centre, with bonds to two Si", "HSE06": 0.01, "r²SCAN": 0.01, "PBEsol": 0.0}, {"member": "a dangling bond on Si, backed by three Si (a centre of the Pb family) (built at H121), 1.2 Å into the Si from interface 1: O164, 3.5 Å from the defect's centre, with bonds to two Si", "HSE06": 0.01, "r²SCAN": 0.0, "PBEsol": -0.01}, {"member": "a dangling bond on Si, backed by three Si (a centre of the Pb family) (built at H122), 2.2 Å into the Si from interface 2: O173, 3.3 Å from the defect's centre, with bonds to two Si", "HSE06": -0.02, "r²SCAN": -0.03, "PBEsol": -0.05}], "agreement": {"margin": 0.1, "all methods": {"on_each_member's_sign": {"agree": 0, "disagree": 0, "too_close_to_tell": 3}, "on_each_pair's_order": {"agree": 0, "disagree": 0, "too_close_to_tell": 3}}, "r²SCAN against HSE06": {"on_each_member's_sign": {"agree": 0, "disagree": 0, "too_close_to_tell": 3}, "on_each_pair's_order": {"agree": 0, "disagree": 0, "too_close_to_tell": 3}, "mean_difference": -0.00667, "mean_absolute_difference_as_percent_of_the_mean_size": null, "mean_absolute_difference_in_changes_between_members_as_percent_of_their_mean_size": null}, "PBEsol against HSE06": {"on_each_member's_sign": {"agree": 0, "disagree": 0, "too_close_to_tell": 3}, "on_each_pair's_order": {"agree": 0, "disagree": 0, "too_close_to_tell": 3}, "mean_difference": -0.02, "mean_absolute_difference_as_percent_of_the_mean_size": null, "mean_absolute_difference_in_changes_between_members_as_percent_of_their_mean_size": null}}}]}